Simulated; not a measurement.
{"formula": "RbMnZrS3", "space_group": "Cmcm", "property": "magnetic ground state among collinear orders", "method": {"name": "r²SCAN", "program": "dft", "known_error": "On metals of V to Ni other than oxides and halides in our tests, it told rightly whether a magnet has a net moment or is an antiferromagnet in 82 of 96, made strong magnets' net moments 14% too large on average, and gave moments to 13 of 22 that have no magnetic order. Its competing phases and elements may have used any of our builds. Put on one zero, their energies agreed within 0.13 meV per atom in nine of ten, but about one magnetic run in fifty ended in another state."}, "notes": ["The moments are spins alone, and a site's is that within a sphere whose radius is about 0.4 of its atom's shortest bond.", "A label such as S1 counts that element's sites, in the structure's order.", "Without a U, r²SCAN can turn an insulating sulfide or selenide with moments into a metal, as r²SCAN did GaV₄S₈ in our tests, though most such metals had no gap in HSE06 either.", "r²SCAN can give a metal moments that are too large, or that the real one lacks, and can choose the wrong order."], "caution": "Some of these results are doubtful; see the notes after them.", "values": {"magnetic_order": "ferrimagnetic", "kind_of_order_is_decided_in_this_method": false, "net_moment_μB_per_formula_unit": 4.0, "magnetisation_T": 0.33, "site_moments_μB": {"Mn": 3.74, "Zr": -0.25, "S1": 0.07, "S2": 0.04}, "spin_polarisation_at_fermi_level_percent": -100, "whole_band_gap_of_the_insulating_spin_eV": 1.16, "list_of_orders": [{"order": "parallel spins on Mn with Zr opposed", "energy_meV_per_magnetic_atom": 0}, {"order": "spins opposed in none of the Mn–Mn pairs at 3.84 Å, none at 5.12 Å and all at 7.67 Å", "energy_meV_per_magnetic_atom": 0.0}, {"order": "spins opposed in all of the Mn–Mn pairs at 3.84 Å, all at 5.12 Å and half at 7.67 Å", "energy_meV_per_magnetic_atom": 40}, {"order": "spins opposed in none of the Mn–Mn pairs at 3.84 Å, half at 5.12 Å and none at 7.67 Å", "energy_meV_per_magnetic_atom": 90}]}, "structure": {"cell": {"a": 3.839, "b": 14.856, "c": 9.986}, "sites": [["Rb", "4c", 0, 0.261, 0.25], ["Mn", "4c", 0, 0.538, 0.25], ["Zr", "4a", 0, 0, 0], ["S", "4c", 0, 0.9438, 0.25], ["S", "8f", 0, 0.3826, 0.5493]], "relaxed_in": "r²SCAN", "starting_structure": "a calculated one from the Alexandria database"}, "ground_state": {"method": "r²SCAN", "program": "dft", "energy_above_hull_meV_per_atom": 16}, "notes_on_the_results": {"notes": ["By their coarse meshes of k-points, the list's energies can be several meV off.", "The polarisation is averaged over about 0.1 eV, and is negative since it favours the minority spin.", "The magnetic order is undecided, since the lowest states are too close to rank with confidence. One of them has opposed spins and no net moment, and the values are for another. The pairs that S bridges at over 140° are Zr–S–Zr at 4.99 Å (143°), all parallel.", "This is the lowest state found from ten collinear starts. The list's distances and energies, per Mn, are from rougher runs with fewer k-points, on the structure relaxed from parallel spins. With the full k-points, and relaxed only where that promised a gain, the best other state whose large spins aren't parallel lies 0.2 meV per Mn higher. The list leaves out further states, from +94 up.", "It is a half-metal, with its gap in the majority spin."]}}